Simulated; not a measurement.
{"formula": "BiVO4", "space_group": "I4_1/amd", "property": "point defect", "of": {"defect": "Cl on O's site"}, "method": {"name": "r²SCAN supercell at one k-point, searched from several starting structures in PBEsol, relaxed in VASP, given its energies by single points in our DFT code, corrected for its size, and set against HSE06's band edges", "program": "VASP 6.6.1 for the supercells' structures, with our DFT code for their energies, our DFT code for the band edges and the permittivity, our DFT code for the search for higher spins, and pydefect 0.10.1 for the correction", "known_error": "Twenty donors' levels were 0.15 eV from measured ones on average, but the seven deeper than 0.1 eV were 0.4 off and the worst 1.4; formation energies were 0.5 eV off for Schottky and Frenkel pairs, nearly all in halides, and a like calculation of neutral oxygen vacancies was 0.8 eV off. All those tests but the oxygen vacancies' had VASP's energies for the supercells, and not our DFT code's. For those energies the cells weren't relaxed again in our DFT code, which would usually change the energies only slightly. A capture's relaxation and emission peak are more sensitive to that."}, "notes": ["Charges from +1 to −1 were calculated, in a supercell of 48 atoms whose images lie 9.7 Å apart. There, at one mean-value k-point, away from Γ, VASP relaxed eleven defect structures with PBEsol, and then, with r²SCAN, the best at each charge that the defect held. A relaxation stops, often at its first step in the second functional, once it is predicted to gain under 4 meV more in the first or 8 meV in the second, and that gain is counted. One that runs out of steps may have up to 50 meV left. The size correction (after Kumagai and Oba) uses a static permittivity of 49 to 52 by axis.", "The remaining notes are on the crystal's structure and ground state.", "With spin–orbit coupling a gap in r²SCAN is usually too narrow, so it needn't be nearer the real one than the gap without."], "caution": "Some of these results are doubtful; see the notes after them.", "structure": {"origin_choice": 2, "cell": {"a": 7.303, "c": 6.441}, "sites": [["Bi", "4a", 0, 0.75, 0.125], ["V", "4b", 0, 0.25, 0.375], ["O", "16h", 0, 0.0689, 0.2059]], "relaxed_in": "r²SCAN", "starting_structure": "a measured one from the Crystallography Open Database"}, "values": {"host_band_gap_eV": 3.74, "stable_charges": [1, 0], "further_charges_may_be_stable": true, "transition_levels": [{"charges": "+1/0", "above_valence_band_eV": 2.68, "below_conduction_band_eV": 1.06}], "formation_energy_with_fermi_level_at_valence_band_top_eV": {"+1": -0.51, "0": 2.17}, "formation_energy_with_fermi_level_in_mid_gap_eV": 1.36, "growth_for_these_energies": {"favours_the_defect": "most", "chemical_potentials_from_elements_at_0_K_eV": {"Cl": -1.38, "O": -1.95}, "in_equilibrium_with": ["solid V₉O₁₇", "solid V₆O₁₃ from the Materials Project", "solid BiOCl from the Materials Project"]}, "unpaired_electrons": {"+1": 0, "0": 1}, "capture_of_a_carrier": {"charge_before": 0, "captures": "hole", "zero_phonon_line_eV": 2.68, "relaxation_energy_eV": 0.9, "mean_phonon_energy_meV": 70, "huang_rhys_factor": 12.9, "classical_barrier_to_nonradiative_capture_eV": 0.88, "emission_peak_if_radiative_eV": 1.78, "emission_width_at_300_K_eV": 0.63}}, "ground_state": {"method": "r²SCAN", "program": "our DFT code", "energy_above_hull_meV_per_atom": 0, "magnetic_order": "none"}, "notes_on_the_results": {"notes": ["Aligned by the mean electrostatic potential, HSE06's valence-band top lies 0.46 eV below r²SCAN's, and its conduction-band bottom 0.42 eV above r²SCAN's, whose gap is 2.87 eV with the supercell's settings. These values leave out spin–orbit coupling, which narrows the ground state's gap by 0.20 eV. Unless it is said below, a deep level stays put while those edges move, so its depth changes by that edge's shift.", "The formation energies and levels are from single points in our DFT code with r²SCAN, at the same k-point, on the structures that VASP relaxed: the perfect cell's and the defect's at charges of +1, 0 and −1. The elements' energies are our DFT code's too, as the chemical potentials are. The structures, the spins, the orbitals that decide which states count and the relaxation that follows a capture are VASP's. So are r²SCAN's own gap and band edges above.", "At a charge of +1, it has 1 V at 2.15 Å, where O had 1 V at 1.71 Å, and lies 0.7 Å off the site. At a charge of 0, with one unpaired electron and 79% of the atoms' spin on one V, it has 1 V at 2.22 Å, where O had 1 V at 1.71 Å, and lies 0.6 Å off the site. At a charge of −1, with two unpaired electrons and 84% of the atoms' spin on one V, it has 1 V at 2.24 Å, where O had 1 V at 1.71 Å, and lies 0.5 Å off the site.", "Where a closed shell's last filled and first empty orbitals lay close in energy and were at least partly localised, our DFT code relaxed it in r²SCAN both without spin and as a triplet. For the charge of −1, where they lay 0.04 eV apart, the triplet was then relaxed in VASP too, and there it lies 1.44 eV lower than the closed shell once the spread carriers have moved with the band edges (0.61 eV lower before), and so takes its place. No state with opposed spins and no net moment was sought.", "At a charge of 0 the defect can capture a hole from the valence-band top, which frees 2.68 eV. The atoms then move, by 2.8 amu^½ Å in mass-weighted distance, and give 0.90 eV to phonons, so the emission peaks at 1.78 eV. Of that relaxation, 0.34 eV is the correction for the cell's size, mostly for the ions' polarisation beyond it. The motion and its forces are only those within the cell. By the forces that set off that motion, the phonons' mean energy is 70 meV, and so the Huang–Rhys factor is 13. That makes the band 0.59 eV wide at half its height in the cold, and 0.63 eV at 300 K. The two states' parabolas cross 0.88 eV up, which is the classical barrier to capture without light. Any error in HSE06's gap passes into these energies. Stiff modes rule the phonons' mean energy, so the Huang–Rhys factor is a lower bound. In our tests in GaN, this method's emission peaks were 0.15 to 0.9 eV too low.", "At a charge of −1 the extra electrons spread widely from each of the search's usual starting structures that settled in PBEsol, whose conduction band lies too low. So three distorted starting structures were relaxed again at a k-point where that band lies 0.14 eV higher. None gave a settled structure with those electrons localised in the gap. The triplet at that charge comes from a separate test. A DX centre isn't ruled out.", "At a charge of −1, but for the move of the conduction-band bottom to HSE06's, electrons are bound hardly more deeply than in the perfect crystal, if at all, and may lie on the host. So that charge isn't counted. Whether a charge more negative than 0 is stable isn't known, since that turns on an energy that this method can't give.", "These numbers aren't settled, and are only for information. With the Fermi level at the valence-band top, the formation energy came out at 5.28 eV at a charge of −1. Counted from the valence-band top, the runs put the level (0/−1) at 3.11 eV.", "Cl₂ and O₂ are taken as no richer than at 1000 K and 1 bar, and all else is at 0 K. With the Fermi level less than 0.51 eV above the valence-band top its energy is below zero, so it would form until it had pushed the Fermi level back. The supercell's shape and volume were held, and the strain around this Cl reaches its images, so the formation energies may be too high or too low.", "Each charge's spin was chosen at a k-point that splits degenerate levels, and in PBEsol unless another came close there or a triplet was run as above, so a higher one may be the true one. Only the nearest neighbours are listed, so longer bonds may be left out. In such a compound of Bi and V, HSE06's gap may be too wide as well as too narrow, and the levels' depths err with it. The edges' error also passes into the formation energies of charged states, and of those with a shallow or localised carrier.", "Another form of this crystal is 1 meV per atom lower, so this one may be unstable to a distortion that this supercell can't hold.", "The remaining notes are on the crystal's structure and ground state.", "Without spin–orbit coupling, a wide gap in r²SCAN of an oxide of Bi is typically within about 10% of the measured edge of absorption."]}, "run_times": {"this_property": ["Our DFT code, r²SCAN single point, 5 runs: from 8 s (12 atoms, 4×4×4 k-mesh) to 58 s (48 atoms, 1 k-point, spin-polarised) on 4 vCPUs, summing to 2.3 min.", "Our DFT code, HSE06 single point with band energies (12 atoms, 4×4×4 k-mesh, bands at 3 k-points): 38 s on 16 vCPUs (AMD EPYC).", "Our DFT code, r²SCAN single point with band energies (12 atoms, 5×5×5 k-mesh, bands at 4 k-points): 7 s on 4 vCPUs (AMD EPYC).", "Our DFT code, r²SCAN DFPT Γ-point phonons, permittivity and Born charges with their ground state (12 atoms, 5×5×5 k-mesh, further k-points of its own for the field's response): 34 s on 16 vCPUs (AMD EPYC).", "pydefect, finite-size charge corrections, 13 runs: 2 to 3 s each on 4 vCPUs, summing to 31 s.", "Our DFT code, r²SCAN relaxation of a supercell's atoms, to compare its spins, 2 runs (48 atoms, 1 k-point): 2.4 min (4 steps) and 8.6 min (spin-polarised, 11 steps) on 4 vCPUs (Intel Xeon).", "Its runs, timed or not, include those on the perfect crystal, and any on an element, but not those behind its hull of competing phases."]}}